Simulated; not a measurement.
{"film": "amorphous Ga–Zn oxide (Ga:Zn = 5:1)", "defect": "one H in an oxygen vacancy", "method": "Plane-wave PAW DFT in VASP 6.6.1, with the potentials In_d, Ga_d_GW, Zn, O and H, at 450 eV, in a periodic amorphous cell of about 72 metal atoms, made self-consistent at the one k-point (¼, ¼, ¼). Each run begins with a rough one in PBEsol, which in a charged cell gives a BRMIX warning, as it starts from neutral atoms. Every run is a single point at a structure that r²SCAN relaxed in our DFT code, in a cell that a learned potential had quenched. A defect's structure is a minimum from a search about one site. It needn't be the lowest there, nor its charge the stable one. The cell has one defect for about 100 O, and a uniform background cancels any charge. Its O are matched to the perfect film's by the least movement, which also names any vacant site, and a distance from the defect is from the nearest of that site and its H. r²SCAN and LAK are meta-GGAs, and HSE06 is a screened hybrid. A hyperfine coupling, as ESR or ENDOR sees it, is between the cell's one unpaired electron and a nucleus, with the atoms at rest, scalar relativity and no spin–orbit coupling. It has an isotropic (Fermi contact) part and a dipolar one, and its principal values include both. The core's polarisation is included for O, and left out for the metals. The nuclear g-factors are 5.586 for ¹H, −0.758 for ¹⁷O, 1.231 for ¹¹⁵In, 1.344 for ⁶⁹Ga and 0.350 for ⁶⁷Zn, from PySCF's table. An atom's spin is that within its own sphere, so the atoms' spins add up to less than one, and H's small sphere holds only about 37% of a neutral H atom's. The spread is the share of the atoms over which the spin lies, by the participation ratio of their spins' sizes. The pattern's standard deviation is that in field of all the ESR lines together, resolved splittings included, from the couplings of all the cell's In, Ga and H, taken as those isotopes, over all directions, at a g of 2 and in a much greater field. It isn't one line's width, and where one nucleus gives most of it, ESR may see separate lines. In, Ga and Zn count as bonded to O within 2.65, 2.35 and 2.5 Å, and to H within 2.45, 2.2 and 2.25, and H to O within 1.3.", "film's_making": "The film is modelled by 8 cubic, periodic and stoichiometric cells of 174 atoms, with no surface and no hydrogen of their own. A learned potential cooled each from a melt, at 10 K/ps from 1,900 to 700 K, at no pressure. r²SCAN relaxed the cells to zero pressure, though a cube keeps a shear stress of about 1 GPa, and aged them: it put a vacancy (neutral, and +2) or a proton at each O, or a hydride beside each metal atom, relaxed, undid that and relaxed again, and kept any form that was over 0.04 eV lower with no O–O or metal–metal bond. A wider search can still find lower ones. A sputtered or ALD film isn't made so, and its structure may differ.", "known_errors": "Such a form is almost never the stable one, and many sites have none. Of about 2,100, 99% lay over the mean of the two neighbouring charges in HSE06, and a neutral H atom by 1.7 to 3.2 eV. In eight small radicals in r²SCAN, each element's largest principal values were on average within 3% of those of PySCF with all electrons. In another, whose spin lies in a p orbital of O, r²SCAN's isotropic part there was 50% too large, and HSE06's 4%. At a Zn with spin in its d shell, the core's term that is left out can exceed the isotropic coupling. In six defects' cells in r²SCAN, four k-points moved the largest isotropic coupling by at most 3%, though in three the gap closed, so a larger cell, which wasn't tried, might not hold the electron so. LAK's and HSE06's values are at r²SCAN's structure, and would differ at their own. No second code has repeated a film.", "lab_check": "Against the largest principal values at ten nuclei, of interstitial Zn in ZnSe, H in CaF₂, muonium in MgO and the radicals ZnH, GaO and InO, HSE06's median miss was 5%, with eight within 30%, which passes our bars of 15% and three quarters. r²SCAN's was 5%, and LAK's 6%. But the only Ga and In among them, in GaO and InO, were 46 and 68% too small in HSE06, 30 and 44% in r²SCAN, and 10 and 12% in LAK. We found no measured coupling of a vacancy, or in a film.", "series": "Hyperfine couplings: single H atoms in oxygen vacancies in amorphous Ga–Zn oxide (Ga:Zn = 5:1)", "cell": {"name": "cell 5, site 72", "atoms_with_no_defect": "Ga60 Zn12 O102", "side_Å": 12.83, "film's_density_g/cm³": 5.2}, "charge": "0", "hydrogen_is": "H on metal", "metals_about_the_vacant_site_in_the_perfect_film": "Ga3", "atoms_within_4_Å_of_the_defect_or_described_below,_by_their_numbers_in_this_cell,_xyz_in_Å": "the vacant site: -0.20 0.50 -0.90; H 173: 0.00 0.00 0.00; Ga 39: 1.52 0.07 -0.27; Ga 53: -1.46 1.88 -1.13; Ga 25: -0.45 0.19 -2.81; O 76: -0.18 -1.50 -2.25; O 152: 1.99 1.93 -0.14; O 135: 2.43 -0.79 1.06; O 130: -1.03 2.57 -2.77; O 158: -3.07 1.09 -0.95; O 149: 2.53 -0.38 -1.75; O 142: -2.28 -1.03 1.70; Ga 48: 1.31 -1.27 2.43; O 116: -1.21 3.30 0.03; O 83: 0.05 -0.18 3.17; O 109: 0.96 0.82 -3.89; O 126: 0.38 -2.71 1.77; O 75: 0.27 2.44 2.30; Ga 15: -1.48 -2.65 1.58; O 165: -1.99 0.29 -3.84; Zn 64: -3.48 0.23 0.75; Ga 7: -1.80 0.20 3.11; O 143: -2.57 1.54 2.04; Ga 30: 2.62 0.73 -3.18; Ga 32: 1.58 3.05 1.25; Ga 10: -1.49 2.98 1.91; Zn 68: -0.05 4.03 -3.54", "electrons": "one more than O²⁻, OH⁻, H⁻ and H₂ need", "spin's_spread": {"r²SCAN": 0.041, "LAK": 0.041, "HSE06": 0.038}, "atom_with_the_most_spin_in_its_sphere": {"r²SCAN": "Ga 25", "LAK": "Ga 25", "HSE06": "Ga 25"}, "nuclei,_which_are_any_H_and_the_atoms_with_the_most_spin_or_contact_density": [{"nucleus": "¹H of atom 173", "neighbours_(and_how_many_O_each_metal_has)": "Ga at 1.55 Å (3 O); nearest O at 2.71 and 2.76 Å", "spin_in_s,_p_and_d": {"r²SCAN": "0.026 0.002 0.000", "LAK": "0.026 0.002 0.000", "HSE06": "0.024 0.002 0.000"}, "isotropic_coupling_MHz": {"r²SCAN": 103, "LAK": 102, "HSE06": 92}, "principal_values_MHz": {"r²SCAN": [98, 100, 113], "LAK": [97, 98, 112], "HSE06": [87, 88, 103]}}, {"nucleus": "⁶⁹Ga of atom 25", "neighbours": "O at 1.80, 1.85 and 1.89 Å; nearest metal Ga at 2.59 Å", "from_the_defect_Å": 1.95, "in_the_perfect_film": "O at 1.78, 1.85, 1.90 and 1.90 Å; nearest metal Ga at 2.93 Å", "moved_from_there_Å": 0.32, "spin_in_s,_p_and_d": {"r²SCAN": "0.064 0.082 0.013", "LAK": "0.065 0.084 0.013", "HSE06": "0.067 0.087 0.015"}, "isotropic_coupling_MHz": {"r²SCAN": 1234, "LAK": 1238, "HSE06": 1260}, "principal_values_MHz": {"r²SCAN": [1177, 1181, 1342], "LAK": [1177, 1181, 1354], "HSE06": [1201, 1204, 1374]}}, {"nucleus": "⁶⁹Ga of atom 53", "neighbours": "O at 1.80, 1.83 and 1.84 Å; nearest metal Ga at 2.59 Å", "from_the_defect_Å": 1.89, "in_the_perfect_film": "O at 1.81, 1.82, 1.84 and 1.88 Å; nearest metal Ga at 2.93 Å", "moved_from_there_Å": 0.25, "spin_in_s,_p_and_d": {"r²SCAN": "0.061 0.075 0.015", "LAK": "0.063 0.077 0.014", "HSE06": "0.062 0.079 0.017"}, "isotropic_coupling_MHz": {"r²SCAN": 1194, "LAK": 1201, "HSE06": 1187}, "principal_values_MHz": {"r²SCAN": [1139, 1142, 1302], "LAK": [1142, 1145, 1318], "HSE06": [1129, 1132, 1299]}}, {"nucleus": "¹⁷O of atom 130", "neighbours_(and_how_many_O_each_metal_has)": "Ga at 1.83 Å (3 O), Zn at 1.93 Å (4 O), Ga at 1.95 Å (6 O)", "from_the_defect_Å": 2.91, "in_the_perfect_film": "Ga at 1.84 Å (4 O), Ga at 1.88 Å (5 O), Zn at 1.92 Å (4 O)", "moved_from_there_Å": 0.23, "spin_in_s,_p_and_d": {"r²SCAN": "0.012 0.126 0.000", "LAK": "0.012 0.128 0.000", "HSE06": "0.013 0.124 0.000"}, "isotropic_coupling_MHz": {"r²SCAN": -107, "LAK": -111, "HSE06": -106}, "principal_values_MHz": {"r²SCAN": [-82, -82, -158], "LAK": [-86, -87, -159], "HSE06": [-80, -81, -156]}}, {"nucleus": "¹⁷O of atom 158", "neighbours_(and_how_many_O_each_metal_has)": "Ga at 1.80 Å (3 O), Ga at 1.91 Å (5 O), Zn at 1.95 Å (5 O)", "from_the_defect_Å": 2.93, "in_the_perfect_film": "Ga at 1.81 Å (4 O), Ga at 1.90 Å (5 O), Zn at 1.94 Å (5 O)", "moved_from_there_Å": 0.06, "spin_in_s,_p_and_d": {"r²SCAN": "0.005 0.051 0.000", "LAK": "0.006 0.053 0.000", "HSE06": "0.005 0.048 0.000"}, "isotropic_coupling_MHz": {"r²SCAN": -47.9, "LAK": -49.5, "HSE06": -45.7}, "principal_values_MHz": {"r²SCAN": [-37.2, -37.6, -69.0], "LAK": [-39.1, -39.4, -70.0], "HSE06": [-35.2, -35.8, -66.1]}}, {"nucleus": "⁶⁹Ga of atom 39", "neighbours": "O at 1.83, 1.84 and 1.92 Å; H at 1.55 Å; nearest metal Ga at 3.03 Å", "from_the_defect_Å": 1.55, "in_the_perfect_film": "O at 1.81, 1.84, 1.84 and 1.87 Å; nearest metal Ga at 2.99 Å", "moved_from_there_Å": 0.26, "spin_in_s,_p_and_d": {"r²SCAN": "0.010 0.014 0.007", "LAK": "0.011 0.014 0.007", "HSE06": "0.010 0.014 0.007"}, "isotropic_coupling_MHz": {"r²SCAN": 202, "LAK": 204, "HSE06": 195}, "principal_values_MHz": {"r²SCAN": [189, 191, 225], "LAK": [191, 192, 228], "HSE06": [183, 185, 218]}}, {"nucleus": "⁶⁷Zn of atom 68", "neighbours": "O at 1.93, 1.96, 2.02 and 2.24 Å; nearest metal Ga at 2.89 Å", "from_the_defect_Å": 4.42, "in_the_perfect_film": "O at 1.92, 1.94, 2.00 and 2.30 Å; nearest metal Ga at 2.80 Å", "moved_from_there_Å": 0.19, "spin_in_s,_p_and_d": {"r²SCAN": "0.004 0.002 0.002", "LAK": "0.003 0.002 0.002", "HSE06": "0.003 0.002 0.002"}, "isotropic_coupling_MHz": {"r²SCAN": 17.0, "LAK": 15.0, "HSE06": 15.0}, "principal_values_MHz": {"r²SCAN": [16.2, 16.3, 18.7], "LAK": [14.2, 14.3, 16.5], "HSE06": [14.2, 14.3, 16.6]}}], "ESR_pattern's_standard_deviation_mT": {"whole": {"r²SCAN": 69.3, "LAK": 69.6, "HSE06": 69.8}, "without_the_nucleus_that_adds_most": {"r²SCAN": 48.6, "LAK": 48.9, "HSE06": 48.3}}, "run_times": ["r²SCAN single point with spin, and hyperfine couplings, in VASP (174 atoms): 1,886 s on 16 vCPUs (AMD EPYC).", "LAK single point with spin, and hyperfine couplings, in VASP (174 atoms): 2,678 s on 16 vCPUs (AMD EPYC).", "HSE06 single point with spin, and hyperfine couplings, in VASP (174 atoms): 4,250 s on 32 vCPUs (Intel Xeon)."]}